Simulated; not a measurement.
{"formula": "Ag6GaSn", "space_group": "P4/mmm", "property": "orbital make-up of the electronic states", "method": {"name": "r²SCAN, with Löwdin's projections of the states", "program": "our DFT code", "known_error": "In our tests on 61 crystals, our DFT code and VASP agreed within 0.05 eV on a centre and 1 point on a share nine times in ten, but another choice of orbitals often changes a share by 10 to 60% of itself, and typically moves a centre by 0.1 eV, or by 0.3 for an early metal's d and 0.7 for a metal's p."}, "notes": ["Our DFT code projects the states on free atoms' orbitals, made orthogonal by Löwdin's method, and our own script averages over energy, so counts and shares are approximate.", "A shell's centre is the mean energy of the middle 80% of its filled states, over all its element's atoms, and its marks are the means around their 10% and 90% points. Its count includes its share of the bonds, so a formally empty shell has one too.", "Energies are from the Fermi level, and states are counted down to −12 eV, or −17 for Ga 4s, Ga 4p, Sn 5s and Sn 5p. A shell may have gaps between its marks, so its centre is a mean and needn't be a level. Weight in a distant band can pull a mark far out, and the centre too.", "Densities of states are of both spins, and are converged to about 5%, except beside narrow peaks and in dips. Those at the Fermi level are averaged over about 0.1 eV, so beside a steep edge they take in its tail.", "The rest of the states lies in shells that aren't named, such as most elements' outer s, or in no orbital, as between the atoms. Most metals' empty p shells aren't projected on, so their neighbours' counts and shares take in part of that weight.", "These states are calculated without spin–orbit coupling, which would split Sn 5p.", "The remaining notes are on the crystal's structure and ground state.", "r²SCAN puts grey tin, the reference for Sn, about 0.1 eV per atom too far below white tin, the metal (against the real difference in Mehl et al., arXiv:2010.07168). So a metal's formation energy can be about 0.1 eV too high for each Sn atom, as our fit to measured intermetallics also finds, with a wide scatter. That changes its energy above the hull only where elemental Sn is a competing phase."], "structure": {"cell": {"a": 4.146, "c": 8.332}, "sites": [["Ag", "1a", 0, 0, 0], ["Ag", "1b", 0, 0, 0.5], ["Ag", "4i", 0, 0.5, 0.2393], ["Ga", "1c", 0.5, 0.5, 0], ["Sn", "1d", 0.5, 0.5, 0.5]], "relaxed_in": "r²SCAN", "starting_structure": "a calculated one from the Alexandria database"}, "values": {"filled_shells": {"Ag 4d": {"electrons_per_atom": 9.8, "centre_eV": -5.04, "lower_mark_eV": -6.2, "upper_mark_eV": -3.8}, "Ga 4s": {"electrons_per_atom": 1.5, "centre_eV": -6.34, "lower_mark_eV": -8.5, "upper_mark_eV": -1.5}, "Ga 4p": {"electrons_per_atom": 2.5, "centre_eV": -3.29, "lower_mark_eV": -6.4, "upper_mark_eV": -0.4}, "Sn 5s": {"electrons_per_atom": 1.7, "centre_eV": -7.41, "lower_mark_eV": -9.6, "upper_mark_eV": -1.8}, "Sn 5p": {"electrons_per_atom": 3.1, "centre_eV": -3.33, "lower_mark_eV": -6.4, "upper_mark_eV": -0.4}}, "states_at_the_fermi_level_per_eV_per_atom": 0.31, "mean_states_per_eV_per_atom_in_ranges_from_the_fermi_level": {"−1.5 to 0 eV": 0.34, "−0.3 to 0 eV": 0.33, "0 to 0.3 eV": 0.27, "0 to 1.5 eV": 0.27}, "shares_at_the_fermi_level_percent": {"Sn 5p": 26, "Ga 4p": 22, "Ag 4d": 14, "Ga 4s": 5, "Sn 5s": 4, "the rest": 29}, "states_at_the_fermi_level_per_eV_per_atom_of_its_element": {"Ag 4d": 0.056, "Ga 4s": 0.12, "Ga 4p": 0.55, "Sn 5s": 0.093, "Sn 5p": 0.64}}, "ground_state": {"method": "r²SCAN", "program": "our DFT code", "energy_above_hull_meV_per_atom": 47, "magnetic_order": "none"}, "notes_on_the_results": {"notes": ["Within 1.5 eV of the Fermi level the density of states, per eV and atom and averaged over about 0.1 eV, is highest (0.36) at −1.05 eV. Within 1.5 eV of the Fermi level it is lowest (0.25) at +0.90 eV."]}, "run_times": {"this_property": ["Our DFT code, r²SCAN single point with density of states (8 atoms, 405 k-points, 2,048-point k-mesh for the density of states): 15 s on 16 vCPUs (AMD EPYC)."]}}